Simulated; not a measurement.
{"material": "Al on Cd₂SeTe(001)", "family": "semiconductors under one contact", "design": {"semiconductor": "Cd2SeTe", "face": "(001)", "contact": "Al"}, "name": "Al on Cd₂SeTe(001)", "semiconductor": "Cd2SeTe", "semiconductor_face": "(001)", "contact": "Al", "contact_structure": "fcc", "contact_space_group": "Fm-3m", "spin": "none, so any magnetic order is left out", "terminating_element": null, "segregated_element": null, "method": "Periodic cells of alternating semiconductor and contact, each with two interfaces and its own orientation of the contact, which takes the strain. The learned potential PET-MAD chose each cell's endings and arrangement. Our DFT code then relaxed all but the semiconductor's middle in r²SCAN (PAW, 480 eV). A barrier joins r²SCAN's Fermi level to the bulk's HSE06 band edges through the electrostatic potential in that middle, with spin–orbit coupling in the valence edge. It and the interface energy are means of the cell's two interfaces. The interface energy is against the bulk semiconductor and the strained contact, whose strain energy is the learned potential's, at the chemical potentials given, which are in the middle of any range that is left free, and against the pure element for any added atoms. That with no reservoir has each cell at the potentials that favour it least, of those that the two crystals allow with the difference between the two mixed elements held as given. A relaxation has settled once its forces are under 0.12 eV/Å and the next step promises under 0.03 eV, or once they are under 0.35 eV/Å and two steps have gained under 0.03 eV.", "check_against_measurements": {"summary": "The calculated electron barriers were compared with 84 published values, for cleanly laid metals and a few silicides on 16 semiconductors, and their difference between two semiconductors under one contact was 0.42 eV off (root mean square), or 0.38 eV without two partly finished cases. Diamond, SiC, GaN and ZnO were then set aside, as their barriers had been 0.6 to 1.2 eV off in separate checks of changing the contact, and on the other eleven it was 0.30 eV off, against 0.58 eV for predicting none, with barriers that were 0.16 eV too low on average, and nearly 0.4 eV on ZnS, ZnTe and CdTe. The difference between two contacts on one III–V crystal was worse than predicting none, and so was that between two nitrides or other such compounds on Si or Ge. On Ge, counting a later comparison, six of the seven contacts that were calculated under 0.35 eV measure 0.49 to 0.60. The ordered alloys, InAs, GaSb, AlSb, AlP, BP, BAs, BeTe, CdSe, the polar faces of CdS, compound contacts on any of these but Si and Ge, hole barriers, interface energies and the effect of changing the face are unchecked.", "properties": {"electron barrier": {"bar": "missed, with an error in a change of 0.42 eV, against a bar of 0.40 and 1.50 for predicting no change, once two partly finished cases are counted", "least_change_taken_as_resolved": "0.45 eV"}}, "failed": {"a barrier's change between two contacts on one III–V crystal": "an error in a change of 0.22 eV, against a bar of 0.40 and 0.17 for predicting no change", "a barrier's change between two nitrides or other such compounds on Si or Ge": "an error in a change of 0.36 eV, against a bar of 0.40 and 0.26 for predicting no change"}}, "notes": ["every interface is clean and at 0 K; the search lets the outer 3 to 4 Å of each crystal mix, which for a reactive metal can take up most or all of the contact, as that may be only 11 Å thick", "the search is short and can miss the lowest arrangement, and the barriers have no image lowering or band bending", "the k-mesh is shifted to leave out the zone's centre, so states at a band's very edge aren't sampled; a negative barrier means that the Fermi level lies in the band, and its size is rough", "VASP supplied the band edges' small steps from the k-mesh to the true extrema, and the spin–orbit shift", "the two mixed elements' chemical potentials differ as the energies of formation of CdSe and CdTe do, or as nearly as the contact allows", "Cd₂SeTe is an ordered crystal, which stands for the alloy with equal parts", "a parent compound's calculated gap is 0.2 to 0.4 eV too narrow, so this crystal's is probably narrower than the real alloy's"], "caution": "Some of these results are doubtful; see the notes after them.", "electron_barrier_eV": -0.09, "hole_barrier_eV": 1.19, "hse06_band_gap_eV": 1.1, "interface_energy_J_per_m2": 0.67, "interface_energy_with_no_reservoir_J_per_m2": 1.22, "values_are": "means over the cells", "cells_without_a_result": 0, "barrier_standard_error_eV": 0.34, "barrier_standard_error_is": "from the difference between a cell's two interfaces", "chemical_potentials_against_the_elements_eV": {"Cd": -0.55, "Se": -0.95, "Te": -0.55, "Al": 0.0}, "cells": [{"contact_face": "(100)", "contact_strains_percent": [0.8, 0.8], "area_angstrom2": 40.5, "formula": "Al31Cd15Se11Te9", "electron_barrier_eV": -0.09, "hole_barrier_eV": 1.19, "interface_energy_J_per_m2": 0.67, "rough_electron_barriers_at_the_semiconductors_upper_and_lower_faces_from_the_field_in_its_middle_eV": [-0.43, 0.25], "k_mesh": [4, 4, 1], "largest_force_eV_per_angstrom": 0.088, "relaxation_settled": true, "thickest_mixed_layer_angstrom": 1.9, "contact_atoms": 31, "contact_atoms_over_3.6_angstrom_from_the_semiconductors": 17, "structure_from_the_learned_potential": {"lattice_angstrom": [[4.5, 4.501, 0.0], [-4.5, 4.501, 0.0], [2.831, 1.013, 40.666]], "species": ["Al", "Al", "Al", "Al", "Al", "Al", "Te", "Al", "Se", "Se", "Al", "Cd", "Te", "Te", "Cd", "Cd", "Se", "Se", "Cd", "Cd", "Te", "Te", "Cd", "Cd", "Se", "Se", "Cd", "Cd", "Te", "Te", "Cd", "Cd", "Se", "Se", "Cd", "Cd", "Te", "Te", "Cd", "Cd", "Se", "Se", "Al", "Al", "Se", "Al", "Al", "Al", "Al", "Al", "Al", "Al", "Al", "Al", "Al", "Al", "Al", "Al", "Al", "Al", "Al", "Al", "Al", "Al", "Al", "Al"], "cartesian_positions_angstrom": [[-0.647, 1.353, -17.758], [3.072, 3.263, -17.71], [-2.331, 5.051, -17.63], [1.242, 6.833, -17.616], [0.293, 4.159, -17.546], [-0.638, 6.064, -15.777], [0.419, 2.29, -15.518], [2.254, 6.439, -15.151], [-2.718, 3.918, -13.835], [2.172, 4.565, -13.611], [-0.461, 7.526, -13.574], [2.342, 6.632, -11.756], [0.423, 2.226, -11.007], [-0.318, 6.727, -10.969], [-0.029, 0.072, -9.303], [-0.048, 4.317, -9.256], [2.233, 4.52, -7.806], [-2.273, 4.479, -7.796], [-2.25, 6.751, -6.324], [2.25, 6.751, -6.324], [0.0, 6.751, -4.631], [0.0, 2.25, -4.631], [0.0, 0.0, -2.94], [0.0, 4.501, -2.94], [2.25, 4.501, -1.47], [-2.25, 4.501, -1.47], [-2.25, 6.751, 0.0], [2.25, 6.751, 0.0], [0.0, 6.751, 1.693], [0.0, 2.25, 1.693], [0.0, 0.0, 3.384], [0.0, 4.501, 3.384], [2.25, 4.501, 4.854], [-2.25, 4.501, 4.854], [-2.25, 6.751, 6.324], [2.25, 6.751, 6.324], [-0.014, 6.803, 8.078], [0.002, 2.239, 8.014], [-0.006, 4.481, 9.655], [4.308, 4.58, 9.762], [-2.28, 4.307, 11.103], [2.114, 4.547, 11.321], [1.765, 6.738, 12.545], [-0.736, 7.749, 13.109], [-0.31, 2.089, 13.14], [-1.539, 5.249, 13.294], [0.566, 5.962, 15.007], [3.174, 5.127, 15.013], [-3.209, 4.189, 15.075], [-0.485, 3.475, 15.143], [2.245, 2.496, 15.206], [0.415, 1.526, 17.049], [-0.444, 7.833, 17.094], [-1.356, 5.206, 17.13], [-2.243, 2.457, 17.024], [1.348, 4.278, 17.091], [3.147, 5.136, 19.059], [2.222, 2.45, 19.116], [-3.142, 4.249, 19.054], [0.457, 6.083, 19.081], [-0.436, 3.356, 19.028], [1.388, 4.28, 21.103], [0.374, 1.549, 21.035], [-0.441, 7.852, 21.08], [-1.299, 5.136, 21.042], [-2.234, 2.48, 21.012]]}, "structure_relaxed_in_r2scan": {"lattice_angstrom": [[4.5, 4.501, 0.0], [-4.5, 4.501, 0.0], [3.087, 1.155, 40.838]], "species": ["Al", "Al", "Al", "Al", "Al", "Al", "Te", "Al", "Se", "Se", "Al", "Cd", "Te", "Te", "Cd", "Cd", "Se", "Se", "Cd", "Cd", "Te", "Te", "Cd", "Cd", "Se", "Se", "Cd", "Cd", "Te", "Te", "Cd", "Cd", "Se", "Se", "Cd", "Cd", "Te", "Te", "Cd", "Cd", "Se", "Se", "Al", "Al", "Se", "Al", "Al", "Al", "Al", "Al", "Al", "Al", "Al", "Al", "Al", "Al", "Al", "Al", "Al", "Al", "Al", "Al", "Al", "Al", "Al", "Al"], "cartesian_positions_angstrom": [[-0.747, 1.288, -17.631], [3.003, 3.208, -17.732], [-2.446, 4.977, -17.649], [1.174, 6.761, -17.555], [0.17, 4.108, -17.572], [-0.692, 6.018, -15.745], [0.555, 2.342, -15.517], [2.353, 6.489, -15.16], [-2.618, 3.951, -13.831], [2.26, 4.626, -13.611], [-0.378, 7.571, -13.59], [2.422, 6.657, -11.746], [0.482, 2.254, -10.938], [-0.235, 6.738, -10.971], [-0.031, 0.066, -9.297], [-0.05, 4.347, -9.219], [2.24, 4.526, -7.78], [-2.277, 4.485, -7.77], [-2.25, 6.751, -6.324], [2.25, 6.751, -6.324], [0.0, 6.751, -4.631], [0.0, 2.25, -4.631], [0.0, 0.0, -2.94], [0.0, 4.501, -2.94], [2.25, 4.501, -1.47], [-2.25, 4.501, -1.47], [-2.25, 6.751, 0.0], [2.25, 6.751, 0.0], [0.0, 6.751, 1.693], [0.0, 2.25, 1.693], [0.0, 0.0, 3.384], [0.0, 4.501, 3.384], [2.25, 4.501, 4.854], [-2.25, 4.501, 4.854], [-2.25, 6.751, 6.324], [2.25, 6.751, 6.324], [-0.028, 6.791, 8.045], [-0.01, 2.222, 7.992], [-0.123, 4.476, 9.63], [4.219, 4.563, 9.745], [-2.391, 4.237, 11.074], [2.01, 4.494, 11.256], [1.681, 6.644, 12.451], [-0.765, 7.719, 13.068], [-0.419, 2.023, 13.07], [-1.56, 5.214, 13.222], [0.52, 6.009, 14.997], [3.147, 5.128, 14.973], [-3.162, 4.205, 15.109], [-0.405, 3.47, 15.046], [2.256, 2.49, 15.165], [0.423, 1.56, 17.03], [-0.387, 7.838, 17.132], [-1.324, 5.204, 17.123], [-2.187, 2.48, 16.992], [1.394, 4.287, 17.099], [3.209, 5.167, 19.141], [2.29, 2.477, 19.178], [-3.093, 4.259, 19.117], [0.527, 6.084, 19.123], [-0.39, 3.392, 19.073], [1.471, 4.312, 21.253], [0.505, 1.582, 21.162], [-0.367, 7.914, 21.211], [-1.197, 5.197, 21.153], [-2.154, 2.505, 21.074]]}}], "notes_on_the_results": {"notes": ["in cell 1 the two interfaces together are rich in the semiconductor's anions, as the search could choose among a face's endings and add atoms; a real contact with fewer to draw on could have another barrier", "at electron barriers under 0.14 eV the Fermi level is inside r²SCAN's own conduction band, whose electrons may hold the barrier up", "in its cell the two crystals have mixed, so the interface isn't abrupt: the barrier there is that of the mixed layer found, and not of the contact's own crystal and face, and the interface energy includes the heat of that reaction, as far as this thin cell and short search let it go", "the search could add or remove atoms at the chemical potentials given, as if from a reservoir, and the interface energy includes what that gained; had the two crystals been their only source, with pure elements left over or the alloy's proportions shifted, the same cells would give 1.22 J/m², or less if those elements reacted in turn", "along (001) this ordered alloy is a stack of pure planes, and the search tried only three of each face's four endings, so which parent compound's layer meets the contact, and a surplus of up to a plane, may come from that limit or from only a slight preference"]}, "run_times": ["structure search with the learned potential PET-MAD (66 atoms): 367 s on 16 vCPUs (AMD EPYC).", "r²SCAN relaxation in our DFT code (66 atoms): 92 s on 16 vCPUs (Intel Xeon).", "r²SCAN single point in our DFT code (66 atoms): 173 s on 16 vCPUs (Intel Xeon)."]}